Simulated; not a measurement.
{"formula": "CuAsS", "space_group": "Pnma", "property": "surface energy and work function", "of": {"face": "(2 0 1)", "termination": "Cu, with As at 0.16 Å beneath it as cut"}, "method": {"name": "r²SCAN on a slab", "program": "dft", "known_error": "In our r²SCAN tests, work functions were 0.2 eV too low on average and up to 0.7 (37 faces of 16 crystals), and five elements' mean surface energies within 21% of measurement; compounds' are untested."}, "notes": ["The surface stress is rough: in our test on one face of a metal, it went from 0.8 to 1.9 N/m with the mesh and the thickness.", "The cut breaks 3.4 As–As (2.52 Å), 3.4 Cu–As (2.37 Å) and 3.4 Cu–S (2.28 Å) bonds per nm², for the two new faces together.", "The slab is bare and stoichiometric. A learned potential (PET-OMat) chose its cut and starting positions, from which r²SCAN relaxed it. A reconstruction may have been missed, and no other thickness was tried.", "The remaining notes are on the crystal's structure and ground state.", "r²SCAN puts Cu's and Ag's filled d levels too high, so such a compound's gap is typically 0.6 to 1.1 eV too narrow, and can close."], "values": {"surface_energy_J_per_m2": 0.46, "work_function_eV": 4.61, "tensile_surface_stress_averaged_over_directions_N_per_m": 0.4, "outer_atoms_move_out_from_slab_middle_A": {"Cu": -0.6}}, "structure": {"cell": {"a": 11.339, "b": 3.77, "c": 5.41}, "sites": [["Cu", "4c", 0.1741, 0.25, 0.0671], ["As", "4c", 0.0134, 0.25, 0.3486], ["S", "4c", 0.3317, 0.25, 0.3272]], "relaxed_in": "r²SCAN", "starting_structure": "a measured one from the Crystallography Open Database", "slab": {"atoms": 72, "thickness_A": 11.7, "surface_cell": {"a": 7.54, "b": 15.67, "gamma": 90.0}}}, "ground_state": {"method": "r²SCAN", "program": "dft", "energy_above_hull_meV_per_atom": 0, "magnetic_order": "none"}, "notes_on_the_results": {"notes": ["Relaxing forms new As–As bonds of 2.43 Å in place of severed ones, and doubles the face's cell."]}, "run_times": {"this_property": ["The learned potential PET-OMat, first guess at the structure, which DFT may not use (12 atoms): 10 s on 4 vCPUs (AMD EPYC).", "The learned potential PET-OMat, screening and relaxations of candidate slabs, 3 runs (at most 112 atoms): from 57 s (1 face) to 3.9 min (13 faces) on 16 vCPUs, summing to 6.2 min.", "r²SCAN relaxation in a fixed cell, 3 runs (cell with vacuum): from 65 s (12 atoms, 70 k-points, 4 steps) to 19 min (72 atoms, 15 k-points, 6 steps) on 16 vCPUs (AMD EPYC), summing to 24 min.", "r²SCAN single point (12 atoms, 150 k-points, cell with vacuum): 64 s on 4 vCPUs (AMD EPYC).", "r²SCAN single point, 5 runs: from 20 s (12 atoms, 900 k-points) to 45 min (72 atoms, 32 k-points, cell with vacuum) on 16 vCPUs, summing to 49 min.", "r²SCAN single point with band energies, 2 runs (cell with vacuum): 32 s (12 atoms, 150 k-points, bands at 33 k-points) and 97 s (24 atoms, 75 k-points, bands at 21 k-points) on 16 vCPUs (AMD EPYC).", "Together these used 22 vCPU-hours.", "These runs were for 3 cuts of its faces together."]}}